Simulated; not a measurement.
{"formula": "AgBiSF2", "space_group": "Cmcm", "property": "Bader charges", "method": {"name": "r²SCAN, with Bader's analysis of the density", "program": "our DFT code", "known_error": "In our tests on over 100 crystals, our DFT code's and VASP's mean charges of an element differed by 0.01 e in the median, and by about 0.3 e at most, in perchlorates, where our DFT code's match a calculation with all the electrons."}, "notes": ["A Bader charge is not an oxidation state: in a salt it's usually smaller, and in an alloy it also counts how the atoms share the space.", "Our own script averages the atoms' charges, and gives any maximum of the density on a bond between two like atoms of a non-metal or metalloid to those atoms.", "The values leave out spin–orbit coupling.", "The remaining notes are on the crystal's structure and ground state.", "r²SCAN puts Cu's and Ag's filled d levels too high, so such a compound's gap is typically 1 to 2 eV too narrow, and can close.", "With spin–orbit coupling a gap in r²SCAN is usually too narrow, so it needn't be nearer the real one than the gap without."], "structure": {"cell": {"a": 3.839, "b": 14.141, "c": 7.263}, "sites": [["Ag", "4a", 0, 0, 0], ["Bi", "4c", 0, 0.2613, 0.25], ["S", "4c", 0, 0.896, 0.25], ["F", "8f", 0, 0.3076, 0.5613]], "relaxed_in": "r²SCAN", "starting_structure": "a calculated one from the Open Quantum Materials Database"}, "values": {"mean_charges_e": {"Ag": 0.41, "Bi": 1.94, "S": -0.77, "F": -0.79}, "mean_basin_volumes_Å3": {"Ag": 27.8, "Bi": 18.8, "S": 23.8, "F": 14.0}}, "ground_state": {"method": "r²SCAN", "program": "our DFT code", "energy_above_hull_meV_per_atom": 52, "magnetic_order": "none"}, "run_times": {"this_property": ["Our DFT code, r²SCAN single point with Bader charges (10 atoms, 192 k-points): 13 s on 4 vCPUs (AMD EPYC)."]}}